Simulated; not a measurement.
{"material": "amorphous SiO₂/largely crystalline HfO₂ with an oxide layer of 75% Sr and 25% Sc", "family": "dipole layers between amorphous silica and largely crystalline hafnia", "design": {"dopant": "Sc", "codopant": "Sr", "share": 75}, "added_cations_1e14_per_cm2": {"Sc": 1.81, "Sr": 5.44}, "method": "Learned potentials made this structure. NEP89 quenched the two films, and PET-MAD relaxed them, and then, with every mass set to 25 u, melted the middle of the stack at 5000 K, held it at 3200 K for 4.5 ps, cooled it to 1400 K in 9 ps and then to 100 K, and relaxed it. r²SCAN at 500 eV (PAW, Γ point, dipole correction) then relaxed it for up to 12 steps, towards 0.12 eV/Å. Atoms tagged 0 stayed where the potentials put them, and those tagged 2 moved as one body. The undoped stacks' and crystalline oxides' values were calculated beforehand in the DFT code, with the same PAW files. A threshold shift is the vacuum step of a blank, which is the same stack with a layer of HfO₂, less this stack's.", "check_against_measurements": "This method missed its check: for six elements, differences between mean shifts were 0.32 V off, where 0.25 was allowed and predicting no change gives 0.44. That supports a large change's direction, and not its size. The other quantities are unchecked. Measured with Sc alone, in other stacks: −0.05 V for a whole film of its oxide, with fixed charge taken out (Adachi et al., ECS Transactions 11(4), 157, 2007). Measured with Sr alone, in other stacks: the most negative of five caps of unknown dose (Kirsch et al., Applied Physics Letters, 2008), whose shifts were 0.25 to 0.6 V in size (Sivasubramani et al., VLSI Symposium 2007).", "limits": "There is no silicon channel, gate metal or fixed charge, and the layer was put at the interface by hand. The potentials have no explicit long-range electrostatics. PET-MAD's energies favour large dipoles more than r²SCAN's do, so it probably exaggerates differences between layers. The slab's free faces can set its gap. The melt's height is fixed by an assumed volume for each oxide, which the added thickness mostly repeats.", "note": "This is one small glass. Its step scatters from glass to glass by 0.6 to 1.2 V, depending on the layer, so only the mean of many is a prediction. A state's shares are as the DFT code divides it among the atoms, and another division would give other shares.", "zero_of_the_shifts": "The blank only adds HfO₂ to HfO₂, which should shift nothing, yet its vacuum step lies 0.26 ± 0.05 V from that of the stack with no layer, for an unknown cause. So the zero of these shifts is unsure by about that much, and those from the blank were mostly more negative than the measured ones.", "threshold_shift_of_all_cells_V": {"mean": -0.955, "standard_error": 0.077, "cells": 127, "mean_from_the_stack_with_no_layer": -0.691}, "r2SCAN": {"vacuum_step_hafnia_less_silica_eV": 0.06, "slab_gap_eV": 3.552, "highest_filled_state_shares": {"O": 0.95, "Si": 0.0, "Hf": 0.04, "Sr": 0.0, "Sc": 0.0}, "lowest_empty_state_shares": {"O": 0.59, "Si": 0.38, "Hf": 0.0, "Sr": 0.02, "Sc": 0.0}, "threshold_shift_V": -1.488, "largest_force_left_eV_per_angstrom": 0.364, "dopants": {"Sc": {"effective_coordination_number": 4.25, "oxygen_bond_angstrom": 2.035, "share_of_its_oxygens_on_Si": 0.78, "share_of_its_oxygens_on_Hf": 0.22}, "Sr": {"effective_coordination_number": 5.53, "oxygen_bond_angstrom": 2.525, "share_of_its_oxygens_on_Si": 0.54, "share_of_its_oxygens_on_Hf": 0.54}}, "Si_O_Si_bridges": 41, "oxygens_on_one_Si": 13, "O_O_bonds": 0}, "structure_from_the_learned_potentials": {"cell_angstrom": [10.5, 10.5, 29.0], "elements": "O Si Si Si O O O Si O O O Si Si O Si O Si Si Si O Si O O Si O O O Si Si O O O O O Si O O Si O O Si O O O O Si O O Si O O O O Si O Si O O O Si Si O O Si O O O O O O O O O O O O O O O Hf O O O Hf O O O Hf O O Hf O Hf O O O O Hf O O O Hf O O Hf O O Hf Hf Hf O O O Hf O Hf O O O O O Hf Hf Hf Hf O O O Hf Hf O O Hf O O O Hf Hf Hf O Hf O O O Sr Sc O O O O Sr O Sc Sr O Sr Sr O Sr O O", "tags": "00111100000110111001000110100110001110100111110011010100111110001101111012212111111212121221211121122221122121122121221212122111122212221121222111111111111111111", "positions_angstrom": [[3.377, 3.662, 5.907], [4.443, 4.417, 6.891], [7.282, 6.734, 9.041], [3.963, 1.612, 13.972], [7.671, 4.23, 12.271], [10.163, 6.048, 11.708], [4.053, 10.207, 8.356], [3.452, 9.07, 7.353], [10.32, 10.194, 5.721], [0.429, 7.787, 7.004], [9.6, 4.135, 7.218], [2.328, 6.871, 13.621], [3.821, 0.291, 9.809], [0.727, 4.237, 5.263], [7.614, 7.598, 14.553], [4.658, 0.143, 13.878], [0.364, 7.401, 11.344], [1.226, 7.245, 8.352], [0.24, 4.218, 8.337], [3.015, 5.367, 13.256], [5.361, 7.169, 6.835], [0.87, 9.965, 8.176], [9.397, 2.346, 5.23], [8.663, 9.166, 10.58], [0.601, 1.431, 10.033], [4.699, 8.564, 6.449], [8.669, 2.216, 10.938], [9.644, 3.925, 5.632], [10.428, 0.563, 8.851], [1.723, 7.58, 12.278], [9.16, 10.312, 9.521], [4.219, 6.012, 6.768], [7.773, 5.666, 7.863], [6.551, 6.678, 5.843], [0.931, 1.976, 13.372], [4.478, 3.082, 13.174], [10.214, 3.865, 9.778], [0.819, 9.331, 6.675], [1.191, 6.479, 14.693], [2.749, 7.837, 8.191], [1.814, 3.294, 6.11], [8.227, 7.947, 9.532], [2.459, 1.489, 13.304], [7.056, 1.759, 12.868], [7.651, 6.779, 13.036], [4.17, 4.526, 12.484], [6.019, 4.172, 6.498], [0.948, 5.666, 8.448], [7.279, 2.74, 11.629], [6.071, 3.016, 10.476], [9.992, 1.498, 7.597], [9.873, 8.71, 11.583], [1.41, 1.772, 5.7], [4.55, 3.33, 9.864], [2.364, 9.515, 6.225], [7.235, 5.285, 6.353], [3.364, 7.942, 14.237], [3.842, 1.856, 9.824], [0.792, 7.748, 9.805], [10.229, 2.614, 10.761], [6.982, 5.685, 12.044], [4.112, 3.984, 8.416], [5.928, 7.349, 8.363], [10.37, 1.303, 6.016], [6.902, 6.004, 10.456], [0.5, 2.971, 12.126], [1.483, 3.366, 7.708], [7.538, 9.702, 11.616], [3.738, 9.886, 11.024], [5.43, 5.561, 12.528], [3.787, 4.271, 10.93], [8.346, 4.826, 5.237], [2.409, 3.914, 17.877], [3.285, 5.376, 21.953], [10.284, 0.125, 21.95], [8.478, 1.916, 20.086], [6.784, 7.903, 21.762], [6.86, 6.818, 17.971], [7.17, 4.3, 18.386], [3.328, 7.984, 19.576], [4.848, 3.937, 19.447], [1.446, 1.423, 20.006], [1.506, 4.017, 20.195], [10.285, 3.902, 23.338], [1.68, 9.198, 19.525], [8.533, 2.608, 23.71], [9.986, 4.356, 18.628], [1.534, 1.238, 22.232], [5.101, 6.705, 20.119], [5.034, 7.86, 23.718], [3.285, 3.9, 23.335], [8.341, 6.567, 15.587], [5.036, 1.237, 22.232], [3.279, 6.481, 18.221], [1.494, 6.785, 20.138], [6.476, 1.564, 17.967], [3.283, 2.649, 21.749], [10.103, 2.131, 16.038], [4.991, 1.445, 20.094], [1.538, 5.048, 23.769], [3.284, 0.122, 21.946], [8.534, 6.494, 22.249], [1.534, 2.608, 23.703], [8.507, 1.232, 15.358], [1.332, 5.368, 18.71], [8.535, 10.305, 23.766], [10.285, 5.378, 21.957], [6.921, 7.881, 19.697], [10.284, 9.157, 23.345], [1.509, 0.165, 17.992], [10.458, 9.295, 17.697], [5.034, 2.607, 23.704], [10.277, 2.653, 21.751], [8.609, 5.491, 17.479], [5.035, 5.047, 23.768], [10.241, 8.162, 19.428], [10.276, 7.904, 21.763], [8.532, 7.862, 23.724], [10.263, 1.609, 17.979], [6.783, 2.651, 21.75], [8.547, 8.958, 14.477], [8.534, 1.241, 22.235], [6.625, 2.717, 19.579], [5.037, 6.489, 22.246], [6.786, 3.9, 23.337], [5.854, 9.9, 16.715], [5.078, 9.15, 19.424], [9.025, 3.968, 16.163], [4.846, 0.242, 18.21], [3.285, 9.156, 23.341], [6.786, 5.376, 21.954], [1.536, 10.303, 23.763], [10.323, 2.705, 19.692], [5.033, 10.303, 23.764], [1.532, 7.861, 23.716], [8.536, 5.049, 23.77], [5.247, 5.497, 18.204], [3.123, 2.836, 19.581], [6.785, 9.155, 23.344], [8.575, 6.719, 20.116], [1.535, 6.49, 22.246], [6.785, 0.123, 21.95], [3.282, 7.901, 21.761], [8.413, 9.18, 19.426], [2.982, 4.228, 15.628], [4.534, 9.191, 15.476], [10.313, 6.692, 17.957], [0.763, 3.053, 14.61], [4.128, 2.107, 15.475], [3.248, 9.52, 17.27], [9.82, 5.106, 13.832], [5.138, 4.828, 16.416], [8.399, 0.26, 13.407], [0.472, 8.84, 15.286], [6.075, 8.05, 14.676], [5.266, 8.737, 12.387], [6.503, 2.876, 15.805], [3.2, 1.411, 18.156], [8.174, 10.249, 17.297], [1.028, 0.63, 16.039], [10.339, 0.788, 13.389]]}, "structure_after_r2SCAN": {"cell_angstrom": [10.5, 10.5, 29.0], "elements": "O Si Si Si O O O Si O O O Si Si O Si O Si Si Si O Si O O Si O O O Si Si O O O O O Si O O Si O O Si O O O O Si O O Si O O O O Si O Si O O O Si Si O O Si O O O O O O O O O O O O O O O Hf O O O Hf O O O Hf O O Hf O Hf O O O O Hf O O O Hf O O Hf O O Hf Hf Hf O O O Hf O Hf O O O O O Hf Hf Hf Hf O O O Hf Hf O O Hf O O O Hf Hf Hf O Hf O O O Sr Sc O O O O Sr O Sc Sr O Sr Sr O Sr O O", "tags": "00111100000110111001000110100110001110100111110011010100111110001101111012212111111212121221211121122221122121122121221212122111122212221121222111111111111111111", "positions_angstrom": [[3.377, 3.662, 5.907], [4.443, 4.417, 6.891], [7.256, 6.703, 9.04], [3.576, 1.545, 13.882], [7.487, 4.179, 12.197], [9.979, 6.096, 11.665], [4.053, 10.207, 8.356], [3.452, 9.07, 7.353], [10.32, 10.194, 5.721], [0.429, 7.787, 7.004], [9.6, 4.135, 7.218], [2.085, 6.83, 13.616], [3.613, 0.295, 9.766], [0.727, 4.237, 5.263], [7.368, 7.638, 14.335], [4.323, 0.118, 13.649], [0.235, 7.427, 11.313], [1.226, 7.245, 8.352], [0.24, 4.218, 8.337], [2.751, 5.315, 13.222], [5.361, 7.169, 6.835], [0.87, 9.965, 8.176], [9.397, 2.346, 5.23], [8.568, 9.168, 10.517], [0.508, 1.46, 10.055], [4.699, 8.564, 6.449], [8.499, 2.23, 10.796], [9.644, 3.925, 5.632], [10.428, 0.563, 8.851], [1.598, 7.548, 12.238], [9.125, 10.294, 9.448], [4.219, 6.012, 6.768], [7.773, 5.666, 7.863], [6.551, 6.678, 5.843], [0.55, 2.028, 13.355], [4.158, 3.02, 13.18], [10.134, 3.887, 9.744], [0.819, 9.331, 6.675], [0.906, 6.43, 14.638], [2.749, 7.837, 8.191], [1.814, 3.294, 6.11], [8.225, 7.888, 9.505], [2.054, 1.472, 13.257], [6.752, 1.692, 12.667], [7.39, 6.732, 12.908], [3.9, 4.467, 12.475], [6.019, 4.172, 6.498], [0.948, 5.666, 8.448], [7.11, 2.706, 11.512], [5.924, 3.036, 10.384], [9.992, 1.498, 7.597], [9.785, 8.761, 11.518], [1.41, 1.772, 5.7], [4.399, 3.319, 9.858], [2.364, 9.515, 6.225], [7.235, 5.285, 6.353], [3.191, 7.83, 14.216], [3.686, 1.854, 9.791], [0.748, 7.747, 9.785], [10.063, 2.635, 10.716], [6.747, 5.604, 11.963], [4.112, 3.984, 8.416], [5.928, 7.349, 8.363], [10.37, 1.303, 6.016], [6.727, 5.96, 10.39], [0.24, 3.051, 12.106], [1.483, 3.366, 7.708], [7.342, 9.643, 11.455], [3.349, 9.867, 10.931], [5.207, 5.45, 12.471], [3.563, 4.21, 10.908], [8.346, 4.826, 5.237], [1.71, 4.037, 17.737], [2.433, 5.462, 21.786], [9.432, 0.211, 21.783], [7.647, 1.969, 19.842], [5.932, 7.989, 21.596], [6.07, 6.878, 17.784], [6.405, 4.365, 18.221], [2.498, 8.155, 19.372], [4.051, 4.056, 19.304], [0.612, 1.524, 19.858], [0.697, 4.094, 20.008], [9.433, 3.988, 23.172], [0.756, 9.29, 19.621], [7.681, 2.694, 23.543], [9.203, 4.488, 18.492], [0.682, 1.324, 22.066], [4.275, 6.793, 19.918], [4.182, 7.946, 23.551], [2.433, 3.986, 23.169], [7.909, 6.62, 15.467], [4.184, 1.324, 22.066], [2.482, 6.597, 18.038], [0.662, 6.85, 19.968], [5.58, 1.715, 17.831], [2.431, 2.735, 21.582], [9.491, 1.991, 15.819], [4.138, 1.555, 19.935], [0.686, 5.134, 23.603], [2.432, 0.208, 21.78], [7.682, 6.58, 22.083], [0.682, 2.694, 23.536], [7.83, 1.087, 15.279], [0.576, 5.477, 18.535], [7.683, 10.391, 23.6], [9.433, 5.464, 21.79], [6.06, 7.957, 19.528], [9.431, 9.244, 23.178], [0.702, 0.223, 18.093], [9.57, 9.449, 17.787], [4.182, 2.693, 23.538], [9.425, 2.739, 21.585], [7.878, 5.523, 17.334], [4.183, 5.133, 23.601], [9.379, 8.196, 19.395], [9.423, 7.991, 21.597], [7.68, 7.948, 23.558], [9.529, 1.777, 17.804], [5.931, 2.737, 21.583], [8.412, 8.864, 14.216], [7.682, 1.327, 22.068], [5.781, 2.852, 19.436], [4.185, 6.576, 22.079], [5.934, 3.986, 23.171], [5.18, 9.846, 16.792], [4.324, 9.281, 19.43], [8.366, 3.941, 16.003], [4.02, 0.31, 18.15], [2.432, 9.242, 23.175], [5.934, 5.462, 21.788], [0.684, 10.389, 23.597], [9.508, 2.835, 19.539], [4.181, 10.389, 23.598], [0.68, 7.948, 23.55], [7.684, 5.135, 23.604], [4.446, 5.603, 18.034], [2.334, 2.936, 19.42], [5.933, 9.242, 23.177], [7.747, 6.759, 19.932], [0.683, 6.577, 22.08], [5.933, 0.209, 21.783], [2.43, 7.987, 21.594], [7.564, 9.242, 19.458], [2.412, 4.063, 15.544], [4.339, 9.211, 15.201], [9.585, 6.811, 17.739], [0.324, 3.054, 14.612], [3.664, 1.91, 15.422], [2.384, 9.461, 17.668], [9.494, 5.112, 13.774], [4.474, 4.881, 16.247], [7.999, 0.207, 13.378], [-0.174, 8.462, 15.728], [5.889, 8.275, 14.376], [4.906, 8.629, 12.149], [5.944, 2.958, 15.726], [2.381, 1.508, 17.993], [7.456, 10.655, 17.62], [0.323, 0.497, 16.035], [9.836, 0.981, 13.409]]}, "run_times": ["melt and quench of 2 cells with the learned potential PET-MAD, 64 runs (161 atoms): 1,983 to 5,101 s each on 4 vCPUs (AMD EPYC, Intel Xeon).", "r²SCAN relaxation, 127 runs (161 atoms): 94 to 748 s each on 16 vCPUs (AMD EPYC, Intel Xeon).", "HSE06 single point, 4 runs (161 atoms): 388 to 964 s each on 16 vCPUs (AMD EPYC, Intel Xeon)."]}